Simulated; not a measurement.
{"formula": "Ba2Rh2Ga3", "space_group": "C2/m", "property": "Bader charges", "method": {"name": "r²SCAN, with Bader's analysis of the density", "program": "our DFT code", "known_error": "In our tests on over 100 crystals, our DFT code's and VASP's mean charges of an element differed by 0.01 e in the median, and by about 0.3 e at most, in perchlorates, where our DFT code's match a calculation with all the electrons."}, "notes": ["Sites are numbered by element in the order of the structure's list, and are given only where an element's atoms differ by 0.05 e or more.", "A Bader charge is not an oxidation state: in a salt it's usually smaller, and in an alloy it also counts how the atoms share the space.", "Our own script averages the atoms' charges, and gives any maximum of the density on a bond between two like atoms of a non-metal or metalloid to those atoms.", "Electrons between the atoms, as in an electride, count as an atom's unless the density has a maximum there."], "structure": {"cell": {"a": 11.612, "b": 4.056, "c": 7.992, "beta": 121.11}, "sites": [["Ba", "4i", 0.3627, 0, 0.2444], ["Rh", "4i", 0.3849, 0, 0.7907], ["Ga", "2a", 0, 0, 0], ["Ga", "4i", 0.1611, 0, 0.4374]], "relaxed_in": "r²SCAN", "starting_structure": "a calculated one from the Open Quantum Materials Database"}, "values": {"mean_charges_e": {"Ba": 1.12, "Rh": -1.02, "Ga": -0.07}, "charges_of_unlike_sites_e": {"Ga1": 0.05, "Ga2": -0.13}, "mean_basin_volumes_Å3": {"Ba": 27.5, "Rh": 23.3, "Ga": 19.8}}, "ground_state": {"method": "r²SCAN", "program": "our DFT code", "energy_above_hull_meV_per_atom": 64, "magnetic_order": "none"}, "run_times": {"this_property": ["Our DFT code, r²SCAN single point with Bader charges (7 atoms, 640 k-points): 12 s on 16 vCPUs (AMD EPYC)."]}}